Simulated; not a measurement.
{"formula": "Cd2OTe", "space_group": "I-42d", "property": "refractive index and optical absorption", "method": {"name": "r²SCAN by independent particles, moved to HSE06's gap, without excitons, local fields, phonons or spin–orbit coupling", "program": "dft", "known_error": "In our tests on 54 crystals with direct gaps over 1.2 eV, it missed the refractive index measured below the gap by 3% on average, while Abbe numbers were about a quarter too high, and absorption near the edge was often only half the measured."}, "notes": ["The remaining notes are on the crystal's structure and ground state.", "The gap of an oxide of Zn, Cd, In or tetravalent Sn in r²SCAN is often half the real one."], "caution": "Some of these results are doubtful; see the notes after them.", "values": {"refractive_index_at_long_wavelengths": 2.86, "electronic_permittivity": 8.16, "refractive_index_at_589_nm": 2.89, "refractive_index_at_589_nm_by_polarisation": {"across c": 2.98, "along c": 2.69}, "birefringence_at_long_wavelengths": 0.199, "birefringence_at_589_nm": 0.289, "abbe_number": null, "onset_of_direct_absorption_at_1_per_μm_eV": 0.64, "onset_above_band_gap_eV": 0.19, "onset_of_direct_absorption_at_10_per_μm_eV": 2.2, "direct_absorption_at_589_nm_per_μm": 9.3, "efficiency_of_an_ideal_solar_cell_0.5_μm_thick_by_direct_absorption_percent": 10.3}, "structure": {"cell": {"a": 5.796, "c": 11.328}, "sites": [["Cd", "8d", 0.1557, 0.25, 0.125], ["O", "4a", 0, 0, 0], ["Te", "4b", 0, 0, 0.5]], "relaxed_in": "r²SCAN", "starting_structure": "a calculated one from the Alexandria database"}, "ground_state": {"method": "r²SCAN", "program": "dft", "energy_above_hull_meV_per_atom": 125, "magnetic_order": "none"}, "notes_on_the_results": {"notes": ["Every transition is moved up by 0.43 eV, which makes the least direct gap 0.61 eV, as in HSE06. The band gap in HSE06 is 0.44 eV, and without phonons nothing is absorbed between the two.", "The transition across r²SCAN's least direct gap, at Γ, is allowed: its Kane energy 2|p|²/m is 2.36 eV, as a mean over polarisations (0.00 across c and 7.1 along c).", "Some polarisation reaches 1 per μm at 0.61 eV, and at 1.05 eV all of them do, a spread of 0.45 eV. By axis, it is first reached at 1.05 eV across c and 0.61 eV along c.", "Up to 8 eV, the mean ε₂, smoothed, has peaks of 6.6 at 3.0 eV, 7.4 at 3.8 eV, 7.6 at 5.7 eV and 7.4 at 6.3 eV.", "Light of 589 nm lies above the direct gap, so the index there is the real part of a complex one, which we haven't tested and which can change fast with the wavelength. The mean index rises by 0.1596 from 656 to 486 nm, for an Abbe number of 11.8, which doesn't count, since the crystal absorbs at or near those wavelengths.", "Sunlight (AM1.5G) offers 66.8 mA/cm² above the band gap of 0.44 eV, of which a film 500 nm thick on a mirror, with no reflection at its front, absorbs 59.1 by direct transitions. With only the radiative loss of a perfect absorber with that gap, a film's efficiency would be 10.3%. That is as uncertain as the absorption near the edge.", "The shift exceeds the gap that it corrects, so the strength of the absorption near the edge is uncertain. If p, d or f levels of Te form a band edge, spin–orbit coupling mixes them, which can shrink the spread between polarisations.", "Spin–orbit coupling, which is left out, narrows the least direct gap by 0.09 eV, and may move the onsets by as much.", "The onsets share the error of HSE06's gap. In our tests on 27 semiconductors to which it gave under 1 eV, HSE06 missed the measured gap by 0.2 eV on average."]}, "run_times": {"this_property": ["HSE06 single point with band energies, 2 runs (8 atoms, 75 k-points): 29 s (bands at 3 k-points) and 40 s (bands at 4 k-points) on 16 vCPUs (AMD EPYC).", "r²SCAN single point with independent-particle optics, 2 runs (8 atoms, 392 k-points): 28 s (1 k-point for the optics, 11 empty bands) and 16 min (36 empty bands) on 4 vCPUs (AMD EPYC).", "Together these used 83 vCPU-minutes."]}}